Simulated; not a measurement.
{"formula": "NbNiTe5", "space_group": "Cmcm", "property": "surface energy and work function", "of": {"face": "(0 2 1)", "terminations": ["Te, with Nb (out of NbTe) at 0.72 Å and Te at 1.29 Å beneath it as cut", "Te (out of NbTe), with Te at 1.38 Å beneath it as cut"]}, "method": {"name": "r²SCAN+rVV10 on a slab", "program": "dft", "known_error": "In our r²SCAN tests, work functions were 0.2 eV too low on average and up to 0.7 (37 faces of 16 crystals), and five elements' mean surface energies within 21% of measurement; compounds' are untested."}, "notes": ["The surface stress is rough: in our test on one face of a metal, it went from 0.8 to 1.9 N/m with the mesh and the thickness.", "Layers, chains or molecules can stay where the learned potential left them, with forces under the limit, so the outer atoms' moves are unsure.", "The cut isn't flat, but goes round some atoms.", "The cut breaks 4.9 Nb–Te (2.86 to 2.93 Å) and 1.6 Te–Te (3.20 Å) bonds per nm², besides 3.3 Te–Te (3.35 Å) contacts, for the two new faces together.", "The slab's two sides differ, so its energy and stress are their means, and any pair of numbers is in the order of the terminations.", "The slab is bare and stoichiometric. A learned potential (PET-OMat) chose its cut and starting positions, from which r²SCAN+rVV10 relaxed it, with its middle held. A reconstruction may have been missed, and no other thickness was tried.", "The values leave out spin–orbit coupling."], "caution": "Some of these results are doubtful; see the notes after them.", "structure": {"cell": {"a": 3.683, "b": 13.386, "c": 15.109}, "sites": [["Ni", "4a", 0, 0, 0], ["Nb", "4c", 0, 0.4891, 0.25], ["Te", "4c", 0, 0.8293, 0.25], ["Te", "8f", 0, 0.1006, 0.1441], ["Te", "8f", 0, 0.3957, 0.0743]], "relaxed_in": "r²SCAN+rVV10", "starting_structure": "a calculated one from the Materials Project", "slab": {"atoms": 28, "thickness_A": 12.2, "surface_cell": {"a": 3.68, "b": 16.63, "gamma": 83.6}}}, "values": {"mean_surface_energy_J_per_m2": 0.43, "work_function_eV": [4.82, 4.61], "mean_tensile_surface_stress_averaged_over_directions_N_per_m": 0.2, "outer_atoms_move_out_from_slab_middle_A": [{"Te": 0.16}, {"Te": -0.4}]}, "ground_state": {"method": "r²SCAN+rVV10", "program": "dft", "energy_above_hull_meV_per_atom": 0, "magnetic_order": "none"}, "notes_on_the_results": {"notes": ["Relaxing moves Nb atoms by up to 1.0 Å, so the values are of a face that has rearranged, and may no longer end as it was cut.", "Another cut of this face gives 0.41 J/m², as the mean of its two sides."]}, "run_times": {"this_property": ["The learned potential PET-OMat, first guess at the structure, which DFT may not use (14 atoms): 12 s on 4 vCPUs (AMD EPYC).", "The learned potential PET-OMat, screening and relaxations of candidate slabs, 3 runs (at most 112 atoms): from 2.4 min (1 face) to 9.2 min (14 faces) on 16 vCPUs (AMD EPYC), summing to 16 min.", "r²SCAN+rVV10 relaxation in a fixed cell, 4 runs (cell with vacuum): from 30 s (28 atoms, 30 k-points, 4 steps) to 5.1 min (56 atoms, 20 k-points, 8 steps) on 16 vCPUs (AMD EPYC), summing to 10 min.", "r²SCAN+rVV10 single point, 4 runs (cell with vacuum): from 36 s (28 atoms, 60 k-points) to 3.1 min (56 atoms, 30 k-points) on 16 vCPUs (AMD EPYC), summing to 7.5 min.", "r²SCAN+rVV10 single point, 3 runs (14 atoms): from 2.0 min (600 k-points) to 6.8 min (660 k-points) on 4 vCPUs, summing to 12 min.", "r²SCAN+rVV10 single point (56 atoms, 30 k-points, cell with vacuum): 3.4 min on 16 vCPUs (Intel Xeon).", "r²SCAN+rVV10 relaxation in a fixed cell (56 atoms, 20 k-points, cell with vacuum, 8 steps): 8.6 min on 16 vCPUs (Intel Xeon).", "Together these used 13 vCPU-hours.", "These runs were for 5 cuts of its faces together."]}}